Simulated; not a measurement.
{"formula": "Sr6MnIn(BO3)6", "space_group": "P-1", "property": "refractive index and optical absorption", "method": {"name": "r²SCAN+U by independent particles, moved to HSE06's gap, without excitons, local fields, phonons or spin–orbit coupling", "program": "dft", "known_error": "We have no test on magnets, and in our tests on 54 other crystals with direct gaps over 1.2 eV, it missed the refractive index measured below the gap by 3% on average."}, "notes": ["Spin–orbit coupling, which is left out, may change the gap and this spectrum.", "The onsets share the error of HSE06's gap. In our tests on 44 magnetic insulators of 3d metals, HSE06 missed the measured gap, mostly an edge of absorption, by 0.7 eV on average, and was usually too wide.", "Coordinates of k are in the reciprocal axes of the conventional cell.", "The remaining notes are on the crystal's structure and ground state.", "In our tests on oxides, the gap in r²SCAN with a U missed measured ones by 0.5 eV on average, and was about as often too wide as too narrow.", "r²SCAN+U can choose the wrong magnetic order, or give one to a crystal that really has none.", "With a U, an order of the d orbitals can distort a crystal far more than it really does."], "caution": "Some of these results are doubtful; see the notes after them.", "values": {"refractive_index_at_long_wavelengths": 1.75, "electronic_permittivity": 3.05, "refractive_index_at_589_nm": 1.77, "refractive_index_at_589_nm_by_polarisation": {"at 18° from c": 1.73, "at 31° from b": 1.78, "at 52° from a": 1.81}, "birefringence_at_long_wavelengths": 0.063, "birefringence_at_589_nm": 0.077, "abbe_number": 42, "onset_of_direct_absorption_at_1_per_μm_eV": 3.97, "onset_above_band_gap_eV": 0.95, "onset_of_direct_absorption_at_10_per_μm_eV": 4.14, "direct_absorption_at_589_nm_per_μm": 0, "efficiency_of_an_ideal_solar_cell_0.5_μm_thick_by_direct_absorption_percent": 0.1}, "structure": {"cell": {"a": 7.573, "b": 7.585, "c": 7.714, "alpha": 104.63, "beta": 105.54, "gamma": 105.32}, "sites": [["Sr", "2i", 0.153, 0.6695, 0.7624], ["Sr", "2i", 0.2328, 0.8482, 0.337], ["Sr", "2i", 0.3344, 0.2384, 0.8448], ["Mn", "1a", 0, 0, 0], ["In", "1h", 0.5, 0.5, 0.5], ["B", "2i", 0.1266, 0.2057, 0.4603], ["B", "2i", 0.2075, 0.4508, 0.1286], ["B", "2i", 0.449, 0.1309, 0.2064], ["O", "2i", 0.0034, 0.9372, 0.7089], ["O", "2i", 0.0625, 0.3142, 0.5825], ["O", "2i", 0.0713, 0.2679, 0.0044], ["O", "2i", 0.2275, 0.5081, 0.3205], ["O", "2i", 0.268, 0.0029, 0.0684], ["O", "2i", 0.2998, 0.5743, 0.0537], ["O", "2i", 0.3255, 0.2291, 0.5123], ["O", "2i", 0.4282, 0.9436, 0.6982], ["O", "2i", 0.4933, 0.6734, 0.7718]], "relaxed_in": "r²SCAN+U (U = 1.7 eV on Mn)", "starting_structure": "a calculated one from the Materials Cloud three-dimensional crystals database, as copied in the data set Massive Atomic Diversity"}, "ground_state": {"method": "r²SCAN+U", "program": "dft", "energy_above_hull_meV_per_atom": 0, "magnetic_order": "ferromagnetic", "kind_of_order_is_decided_in_this_method": false}, "notes_on_the_results": {"notes": ["Every transition is moved up by 1.56 eV, which makes the least direct gap 3.02 eV, as in HSE06. That is also its band gap.", "The transition across r²SCAN+U's least direct gap, at the zone-boundary point k = (0, 0, 0.5), is forbidden or nearly so: its Kane energy 2|p|²/m is under 0.01 eV. No transition at that point up to 3.0 eV higher has a mean Kane energy of 1 eV.", "Direct absorption that is under 1 per μm, but can still matter in a thick piece, begins at the least direct gap of 3.02 eV.", "Some polarisation reaches 1 per μm at 3.95 eV, but from 4.54 to 4.70 eV none does, and only at 6.03 eV do they all. The first polarisation lies at 15° from b and the last at 43° from a, 43° apart. In between, the strongest absorption falls back to 0.00 per μm, at 4.61 eV.", "Up to 10 eV, the mean ε₂, smoothed, has peaks of 0.79 at 4.2 eV, 0.54 at 5.3 eV and 1.2 at 7.9 eV.", "Sunlight (AM1.5G) offers 1.7 mA/cm² above the band gap of 3.02 eV, of which a film 500 nm thick on a mirror, with no reflection at its front, absorbs 0.0. With only the radiative loss of a perfect absorber with that gap, a film's efficiency would be 0.1%. That is as uncertain as the absorption near the edge.", "The shift exceeds the gap that it corrects, so the strength of the absorption near the edge is uncertain. Where that absorption is strong, the index is uncertain too, even at long wavelengths. In a magnet one shift for all transitions is crude, and those within an ion's own shell, which colour many such crystals, are missing.", "A weaker band lies below the main absorption, and the onset at 1 per μm may be either's.", "The remaining notes are on the crystal's structure and ground state.", "The crystal's relaxation began in space group R-3 with 32 atoms in the primitive cell, and didn't keep that symmetry.", "The magnetic order is undecided, since the lowest states are too close to rank with confidence. The spins lie 7.6 Å or more apart and hardly couple, so they would be paramagnetic at all but the lowest temperatures.", "The gap depends on the order: in r²SCAN+U and on the same k-points, another state, with opposed spins and no net moment, has a gap that is 0.07 eV wider."]}, "run_times": {"this_property": ["HSE06 single point with band energies (32 atoms, 3×3×3 k-mesh, bands at 1 k-point, spin-polarised): 71 s on 16 vCPUs (AMD EPYC).", "r²SCAN+U single point with independent-particle optics, 2 runs (32 atoms, 120 k-points, spin-polarised): 2.1 min (1 k-point for the optics, 75 empty bands) and 20 min (122 empty bands) on 16 vCPUs (AMD EPYC).", "Together these used 6.2 vCPU-hours."]}}